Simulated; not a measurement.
{"formula": "NaTl2NpBr6", "space_group": "P2_1/c", "property": "orbital make-up of the electronic states", "method": {"name": "r²SCAN+U (U = 1 eV on Np), with Löwdin's projections of the states", "program": "dft", "known_error": "We haven't tested it with a U on an f shell, and without a U another choice of orbitals often changes a share by 10 to 60% of itself, and typically moves a centre by 0.1 eV, or by 0.3 for an early metal's d and 0.7 for a metal's p."}, "notes": ["The DFT code projects the states on free atoms' orbitals, made orthogonal by Löwdin's method, and our own script averages over energy, so counts and shares are approximate.", "A shell's centre is the mean energy of the middle 80% of its filled states, over all its element's atoms, and its marks are the means around their 10% and 90% points. Its count includes its share of the bonds, so a formally empty shell has one too.", "Energies are from the valence-band top, and states are counted down to −12 eV, or −17 for Tl 6s, Tl 6p, Np 6d and Br 4p. A shell may have gaps between its marks, so its centre is a mean and needn't be a level. Weight in a distant band can pull a mark far out, and the centre too.", "The U lowers the filled states of the shell that it acts on and raises the empty ones, so these figures depend on its size.", "In reality the 5f states of Np are much changed by spin–orbit coupling and by correlation, which are left out, so their figures are only a rough guide.", "The shares of the highest filled and the lowest empty state are means over any states that are degenerate with them. Those within 0.3 eV can differ, since a flatter band nearby can outweigh that state.", "The rest of the states lies in shells that aren't named, such as most elements' outer s, or in no orbital, as between the atoms. Most metals' empty p shells aren't projected on, so their neighbours' counts and shares take in part of that weight.", "The d shell of Np is wide enough to take in part of the neighbours' states, so its weight in the filled states can be too high.", "These states are calculated without spin–orbit coupling, which would split Br 4p and Tl 6p.", "The remaining notes are on the crystal's structure and ground state.", "The ground state's moments on neptunium are the spins alone, without the orbital moments that spin–orbit coupling brings. The real moments on neptunium, and their order, may be quite different, or they may vanish.", "With spin–orbit coupling a gap in r²SCAN+U is usually too narrow, so it needn't be nearer the real one than the gap without.", "r²SCAN+U can choose the wrong magnetic order, or give one to a crystal that really has none."], "caution": "The crystal's structure or ground state is in some doubt; see the notes after the results.", "structure": {"cell": {"a": 7.561, "b": 8.24, "c": 13.293, "beta": 123.52}, "sites": [["Na", "2a", 0, 0, 0], ["Tl", "4e", 0.2164, 0.0856, 0.7484], ["Np", "2d", 0.5, 0, 0.5], ["Br", "4e", 0.132, 0.1883, 0.4455], ["Br", "4e", 0.2677, 0.6968, 0.447], ["Br", "4e", 0.3652, 0.0327, 0.2499]], "relaxed_in": "r²SCAN+U (U = 1 eV on Np)", "starting_structure": "a calculated one from the Alexandria database"}, "values": {"filled_shells": {"Tl 6s": {"electrons_per_atom": 2.0, "centre_eV": -4.16, "lower_mark_eV": -5.1, "upper_mark_eV": -1.3}, "Tl 6p": {"electrons_per_atom": 0.7, "centre_eV": null, "lower_mark_eV": null, "upper_mark_eV": -2.0}, "Np 6d": {"electrons_per_atom": 1.7, "centre_eV": null, "lower_mark_eV": null, "upper_mark_eV": -2.1}, "Np 5f": {"electrons_per_atom": 4.2, "centre_eV": -0.31, "lower_mark_eV": -1.9, "upper_mark_eV": 0.0}, "Br 4p": {"electrons_per_atom": 5.4, "centre_eV": -2.36, "lower_mark_eV": -3.5, "upper_mark_eV": -1.5}}, "shares_within_0.3_eV_of_the_valence_band_top_percent": {"Np 5f": 87, "Br 4p": 12, "the rest": 1}, "shares_within_0.3_eV_of_the_conduction_band_bottom_percent": {"Np 5f": 94, "Br 4p": 3, "Tl 6p": 2, "the rest": 1}, "shares_of_the_highest_filled_state_percent": {"Np 5f": 83, "Br 4p": 16, "the rest": 1}, "shares_of_the_lowest_empty_state_percent": {"Np 5f": 90, "Tl 6p": 6, "Br 4p": 2, "the rest": 2}, "other_spins_edge_below_the_valence_band_top_eV": 1.08, "other_spins_edge_above_the_conduction_band_bottom_eV": 0.51, "top_and_bottom_have_opposite_spins": false}, "ground_state": {"method": "r²SCAN+U", "program": "dft", "energy_above_hull_meV_per_atom": 24, "magnetic_order": "ferromagnetic", "kind_of_order_is_decided_in_this_method": false}, "notes_on_the_results": {"notes": ["Part of Tl 6p lies far down, among the s bands, which pull its lower mark down to −14.5 eV, and can pull its centre too, which comes out at −4.26 eV, so neither is given as a value.", "Part of Np 6d lies far down, among the s bands, which pull its lower mark down to −14.6 eV, and can pull its centre too, which comes out at −4.52 eV, so neither is given as a value.", "The remaining notes are on the crystal's structure and ground state.", "The magnetic order is undecided, since the lowest states are too close to rank with confidence. The spins lie 7.6 Å or more apart and hardly couple, so they would be paramagnetic at all but the lowest temperatures.", "The electrons with a U may settle in several states, and this is the lowest that a search found in this cell."]}, "run_times": {"this_property": ["r²SCAN+U single point with density of states (20 atoms, 36 k-points, 280-point k-mesh for the density of states, spin-polarised): 2.1 min on 16 vCPUs (Intel Xeon)."]}}